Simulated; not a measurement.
{"formula": "CsK2Ag2Cl7", "space_group": "I4/mmm", "property": "relaxed structure and formation energy", "method": {"name": "r²SCAN+rVV10", "program": "dft"}, "notes": ["A learned potential took the relaxation's first steps, and DFT finished it. No distortion of lower symmetry was looked for, except any that an order of spins or orbitals brings, so the crystal may be unstable against one.", "The hull is built from a list of measured and predicted phases of these elements, in the same method. Most of those were relaxed by a learned potential and then loosely by DFT, which in a few left the potential's cell as it was.", "In our tests the cohesive energies of 22 transition metals missed by 0.4 eV per atom on average, and a compound carries its elements' errors in proportion.", "The states at the Fermi level are averaged over about 0.1 eV.", "A label such as Cl1 counts that element's sites, in the structure's order.", "The formation energy is relative to bcc Cs, bcc K, fcc Ag and Cl₂ molecules.", "Our list of phases has no other structure of this formula, so none was compared."], "caution": "Some of these results are doubtful; see the notes after them.", "values": {"formation_energy_eV_per_atom": -1.51, "energy_above_hull_meV_per_atom": 11, "cohesive_energy_eV_per_atom": 3.02, "band_gap_eV": 0.0, "states_at_fermi_level_per_eV_per_atom": 0.19, "unenhanced_sommerfeld_coefficient_mJ_per_K2_per_mol_of_atoms": 0.44, "density_g_per_cm3": 3.43, "volume_Å3_per_atom": 27.25, "magnetic_order": "none", "dimensions_of_bonding": 3, "is_polar": false, "nearest_neighbours_Å": {"Ag–Cl": 2.53, "K–Cl": 3.06, "Cs–Cl": 3.58}, "neighbours": {"Cs": "12 Cl at 3.58 Å [CsCl₁₂ cuboctahedron]", "K": "9 Cl (1 at 3.06, 4 at 3.28 and 4 at 3.61 Å)", "Ag": "6 Cl (4 at 2.53, 1 at 2.54 and 1 at 2.55 Å) [AgCl₆ octahedron]", "Cl1": "2 Ag at 2.55 Å (180° apart) and 4 Cs at 3.58 Å", "Cl2": "1 Ag at 2.54 Å and 5 K (1 at 3.06 and 4 at 3.61 Å)", "Cl3": "2 Ag at 2.53 Å (179° apart), 2 K at 3.28 Å and 2 Cs at 3.58 Å"}, "lowest_mixture_of_other_formulas": [{"formula": "CsAgCl3", "space_group": "I4/mmm", "share_of_atoms": 0.417, "formation_energy_eV_per_atom": -1.413, "structure_is_from": "the Materials Project"}, {"formula": "KAgCl3", "space_group": "R-3c", "share_of_atoms": 0.417, "formation_energy_eV_per_atom": -1.323, "structure_is_from": "the Materials Project"}, {"formula": "KCl", "space_group": "Fm-3m", "share_of_atoms": 0.167, "formation_energy_eV_per_atom": -2.288, "structure_is_from": "the Materials Project"}], "energy_above_that_mixture_meV_per_atom": 11}, "structure": {"cell": {"a": 5.063, "c": 25.512}, "sites": [["Cs", "2a", 0, 0, 0], ["K", "4e", 0, 0, 0.1807], ["Ag", "4e", 0, 0, 0.4001], ["Cl", "2b", 0, 0, 0.5], ["Cl", "4e", 0, 0, 0.3006], ["Cl", "8g", 0, 0.5, 0.099]], "relaxed_in": "r²SCAN+rVV10", "before_relaxation": {"source": "a calculated one from the Alexandria database", "space_group": "I4/mmm", "cell": {"a": 5.195, "c": 25.867}, "sites": [["Cs", "2a", 0, 0, 0], ["K", "4e", 0, 0, 0.1805], ["Ag", "4e", 0, 0, 0.4001], ["Cl", "2b", 0, 0, 0.5], ["Cl", "4e", 0, 0, 0.3013], ["Cl", "8g", 0, 0.5, 0.0993]]}}, "notes_on_the_results": {"notes": ["Through its 6 Cl, Ag shares corners with 5 Ag (Ag–Cl–Ag 179 to 180°). That count leaves out Cs and K.", "No lower state came from starting with parallel or opposed spins.", "By the formula's charges, there are holes on its Ag or its anions, which r²SCAN+rVV10 may spread too far. So the real crystal may have moments or a gap, as most other salts with such holes do in our calculations."], "on_the_method": {"known_error": "On compounds with a large volume per atom in our tests, it missed measured formation enthalpies by 0.06 eV per atom and volumes by 1.7% on average. Its competing phases and elements may have used any of our builds. Put on one zero, their energies agreed within 0.13 meV per atom in nine of ten, but about one magnetic run in fifty ended in another state."}}, "run_times": {"relaxation_and_ground_state": ["The learned potential PET-MAD, first guess at the structure, which DFT may not use (12 atoms): 10 s on 4 vCPUs (AMD EPYC).", "r²SCAN+rVV10 single point, 8 runs (12 atoms): from 7 s (64 k-points, light settings) to 24 s (64 k-points, spin-polarised, light settings) on 4 vCPUs (Intel Xeon), summing to 1.9 min.", "r²SCAN+rVV10 single point, 9 runs: from 5 s to 16 s (both of those: 24 atoms, 32 k-points, spin-polarised, light settings) on 16 vCPUs, summing to 85 s.", "r²SCAN+rVV10 relaxation, 2 runs (12 atoms, 5 steps): 5 s (100 k-points) and 7 s (288 k-points) on 16 vCPUs (AMD EPYC).", "r²SCAN+rVV10 single point with band energies (12 atoms, 128 k-points, bands at 91 k-points): 6 s on 16 vCPUs (AMD EPYC).", "Together these used 36 vCPU-minutes."]}}